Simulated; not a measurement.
{"material": "P4/nmm HfSiS(001) on Fm-3m ScSe(100)", "family": "joints between two conductors", "design": {"substrate": "ScSe", "film": "HfSiS", "fit": 1}, "method": "One abrupt interface between two stoichiometric slabs in vacuum, at 0 K, with the film strained to the substrate. Indices are on the axes of each space group's standard setting. Each crystal was relaxed beforehand in r²SCAN+rVV10 in VASP. The learned potential PET-MAD ranked its faces and endings, and with D3 chose the arrangement, and but for magnetic metals and some other magnets set the film's thinning and inner displacements and each slab's far face, which DFT holds as they are. r²SCAN+rVV10 in our DFT code (PAW, 480 eV, dipole correction) relaxed up to 6 Å on each side of the interface, and the same atoms of each slab alone, for up to three pairs of endings. The values are those of the pair with the highest work of separation less the cost of its two cuts, which is the potential's less what the bare slabs gain in DFT.", "check_against_measurements": {"summary": "The works were compared with published values for 30 pairs. The 6 pairs of solid elements, whose values rest on estimated surface energies, were 0.27 J/m² off (root mean square), but the 24 of a metal on a carbide, nitride or boride, mostly measured as liquid drops and then raised by 28% (the median by which the solid metals' calculated surface energies exceed their liquids' measured surface tensions), were 1.3 J/m² too high on average, and their differences hardly beat predicting none (1.15 against 1.26 J/m²). The work functions of 41 faces, nearly all of elements, were 0.31 eV off, and 0.11 eV too low on average. Works between other compounds, and the distance, are unchecked. About a fifth of the library was added after this comparison: most of its magnets, ordered alloys and semimetals, every crystal of over 24 atoms, and those with Pr, Nd or a noble gas.", "properties": {"work of separation": {"bar": "missed, with an error in a change of 1.18 J/m², against a bar of 0.45 and 1.44 for predicting no change", "least_change_taken_as_resolved": "1.45 J/m²"}, "contact potential": {"bar": "missed, with an error in a change of 0.41 eV, against a bar of 0.30 and 0.82 for predicting no change", "least_change_taken_as_resolved": "0.45 eV"}}}, "warnings": ["Nothing tests how far the two crystals would react in time, or whether this interface could be grown. Other faces, endings or oxygen contents can give very different values."], "caution": "Some of these results are doubtful; see the notes after them.", "substrate": {"formula": "ScSe", "space_group": "Fm-3m", "lattice_lengths_A": [5.454, 5.454, 5.454], "face": "(100)", "cells_in_the_ending": 1, "outer_planes_before_relaxing": "ScSe, ScSe at 2.7 Å", "on_the_relaxed_bare_face": "each element's outermost atom lies at a depth of 0.0 Å for Se and 0.4 Å for Sc", "bare_work_function_eV": 3.01}, "film": {"formula": "HfSiS", "space_group": "P4/nmm", "lattice_lengths_A": [3.515, 3.515, 7.999], "face": "(001)", "cells_in_the_ending": 1, "outer_planes_before_relaxing": "S, Hf at 0.9 Å", "on_the_relaxed_bare_face": "each element's outermost atom lies at a depth of 0.0 Å for S, 1.0 Å for Hf and 3.2 Å for Si", "note": "The lattice lengths are the unstrained crystal's, and the bare levels the strained film's.", "bare_work_function_eV": 4.72}, "fit": "5 cells of HfSiS(001) on 4 of ScSe(100), with [2-10] along [011], in 59.5 Å² and 100 atoms; the film is strained by −1.9% and −1.9% in the plane and +2.0% along its normal", "values": {"work_of_separation_J_per_m2": 0.68, "shortest_distance_across_A": 2.56, "contact_potential_eV": 1.71}, "standard_errors": {}, "definitions": {"work_of_separation_J_per_m2": "The energy to part the interface into two relaxed slabs, with the film still strained.", "shortest_distance_across_A": "The shortest distance between an atom of the substrate and one of the film.", "contact_potential_eV": "The film's work function less the substrate's, on the bare faces that join."}, "search": ["the learned potential PET-MAD, with D3's dispersion, relaxed 32 placings, and has a work of separation of 0.77 J/m² for this one", "ScSe ends, before relaxing and in one cell of its face, in ScSe, ScSe at 2.7 Å", "HfSiS ends, before relaxing and in one cell of its face, in S, Hf at 0.9 Å"], "other_endings": [], "bonding": "shortest distance across 2.56 Å (S–Sc, the film's atom first); contacts within 1.17 times their covalent radii and 0.7 Å of both atoms' shortest: S–Sc 11.8 per nm² at 2.56–2.88 Å, Hf–Sc 1.7 per nm² at 3.18 Å", "structure": {"cell_A": [[7.713, 0.0, 0.0], [0.0, 7.713, 0.0], [0.0, 0.0, 43.2]], "symbols": "Sc Se Sc Se Sc Se Sc Se Sc Se Sc Se Sc Se Sc Se Sc Se Sc Se Sc Se Sc Se Sc Se Sc Se Sc Se Sc Se Sc Se Sc Se Sc Se Sc Se S Hf Si Si Hf S S Hf Si Si Hf S S Hf Si Si Hf S S Hf Si Si Hf S S Hf Si Si Hf S S Hf Si Si Hf S S Hf Si Si Hf S S Hf Si Si Hf S S Hf Si Si Hf S S Hf Si Si Hf S", "substrate_atoms": 40, "positions_from_the_learned_potential_A": [[7.71, 7.7, 7.83], [1.93, 1.92, 7.47], [1.93, 1.92, 10.26], [7.71, 7.7, 10.4], [0.0, 0.0, 13.05], [1.93, 1.93, 13.05], [1.93, 1.94, 15.72], [7.71, 0.01, 15.81], [7.69, 0.04, 18.6], [1.93, 1.96, 18.43], [7.71, 3.85, 7.83], [1.93, 5.77, 7.47], [1.93, 5.77, 10.26], [7.71, 3.85, 10.4], [-0.0, 3.86, 13.05], [1.93, 5.78, 13.05], [1.94, 5.79, 15.7], [0.0, 3.86, 15.82], [0.01, 3.76, 19.24], [1.92, 5.85, 18.4], [3.85, 7.7, 7.83], [5.78, 1.92, 7.47], [5.78, 1.92, 10.26], [3.85, 7.7, 10.4], [3.86, -0.0, 13.05], [5.78, 1.93, 13.05], [5.78, 1.93, 15.71], [3.85, 0.0, 15.83], [3.92, 7.61, 19.22], [5.7, 1.91, 18.41], [3.85, 3.85, 7.83], [5.78, 5.77, 7.47], [5.78, 5.77, 10.26], [3.85, 3.85, 10.4], [3.86, 3.86, 13.05], [5.78, 5.78, 13.05], [5.78, 5.78, 15.69], [3.85, 3.86, 15.81], [3.76, 4.07, 19.3], [5.86, 5.72, 18.38], [7.06, 5.15, 35.73], [1.66, 4.38, 34.72], [0.89, 5.92, 32.59], [0.12, 3.61, 32.59], [7.06, 5.15, 30.45], [1.66, 4.38, 29.52], [7.06, 5.15, 27.54], [1.66, 4.38, 26.61], [0.88, 5.92, 24.47], [0.12, 3.61, 24.47], [7.06, 5.18, 22.37], [1.66, 4.3, 21.27], [0.89, 2.06, 35.73], [3.2, 1.29, 34.72], [2.43, 2.84, 32.59], [1.66, 0.52, 32.59], [0.89, 2.06, 30.45], [3.2, 1.29, 29.52], [0.89, 2.06, 27.54], [3.2, 1.29, 26.61], [2.43, 2.83, 24.47], [1.66, 0.52, 24.47], [0.89, 2.05, 22.37], [3.28, 1.26, 21.33], [3.97, 3.61, 35.73], [6.29, 2.84, 34.72], [5.52, 4.38, 32.59], [4.74, 2.06, 32.59], [3.97, 3.6, 30.45], [6.29, 2.83, 29.52], [3.98, 3.61, 27.54], [6.29, 2.84, 26.61], [5.52, 4.39, 24.48], [4.75, 2.06, 24.48], [3.98, 3.6, 22.39], [6.34, 2.94, 21.34], [5.52, 0.52, 35.73], [0.12, 7.46, 34.72], [7.06, 1.29, 32.59], [6.29, 6.69, 32.59], [5.52, 0.52, 30.45], [0.12, 7.46, 29.52], [5.52, 0.52, 27.54], [0.12, 7.46, 26.61], [7.06, 1.3, 24.47], [6.28, 6.7, 24.47], [5.53, 0.53, 22.36], [0.09, 7.48, 21.23], [2.43, 6.69, 35.73], [4.75, 5.92, 34.72], [3.97, 7.46, 32.59], [3.2, 5.15, 32.59], [2.43, 6.69, 30.45], [4.75, 5.92, 29.52], [2.43, 6.69, 27.54], [4.75, 5.92, 26.61], [3.97, 7.46, 24.47], [3.19, 5.15, 24.47], [2.41, 6.69, 22.37], [4.62, 5.92, 21.28]], "relaxed_positions_A": [[7.71, 7.7, 7.83], [1.93, 1.92, 7.47], [1.93, 1.92, 10.26], [7.71, 7.7, 10.4], [0.0, 0.0, 13.05], [1.93, 1.93, 13.05], [1.91, 1.94, 15.71], [7.69, 0.02, 15.84], [7.62, 0.04, 18.76], [1.91, 1.98, 18.42], [7.71, 3.85, 7.83], [1.93, 5.77, 7.47], [1.93, 5.77, 10.26], [7.71, 3.85, 10.4], [0.0, 3.86, 13.05], [1.93, 5.78, 13.05], [1.92, 5.81, 15.69], [-0.0, 3.87, 15.83], [-0.01, 3.8, 19.24], [1.91, 5.88, 18.38], [3.85, 7.7, 7.83], [5.78, 1.92, 7.47], [5.78, 1.92, 10.26], [3.85, 7.7, 10.4], [3.86, 0.0, 13.05], [5.78, 1.93, 13.05], [5.76, 1.95, 15.7], [3.85, 0.01, 15.83], [3.94, 7.68, 19.19], [5.68, 1.97, 18.38], [3.85, 3.85, 7.83], [5.78, 5.77, 7.47], [5.78, 5.77, 10.26], [3.85, 3.85, 10.4], [3.86, 3.86, 13.05], [5.78, 5.78, 13.05], [5.77, 5.78, 15.68], [3.83, 3.87, 15.81], [3.71, 4.09, 19.29], [5.81, 5.73, 18.35], [7.08, 5.12, 35.8], [1.69, 4.35, 34.79], [0.91, 5.89, 32.66], [0.14, 3.58, 32.66], [7.08, 5.12, 30.52], [1.69, 4.35, 29.6], [7.09, 5.12, 27.61], [1.69, 4.35, 26.69], [0.91, 5.89, 24.52], [0.15, 3.58, 24.52], [7.08, 5.14, 22.39], [1.68, 4.28, 21.29], [0.91, 2.04, 35.8], [3.23, 1.27, 34.79], [2.46, 2.81, 32.66], [1.68, 0.49, 32.66], [0.91, 2.03, 30.52], [3.23, 1.26, 29.6], [0.92, 2.04, 27.61], [3.23, 1.26, 26.69], [2.46, 2.8, 24.52], [1.68, 0.49, 24.52], [0.92, 2.03, 22.4], [3.28, 1.2, 21.37], [4.0, 3.58, 35.8], [6.31, 2.81, 34.79], [5.54, 4.35, 32.66], [4.77, 2.03, 32.66], [4.0, 3.58, 30.52], [6.31, 2.81, 29.6], [4.0, 3.58, 27.61], [6.31, 2.81, 26.69], [5.54, 4.36, 24.53], [4.78, 2.03, 24.53], [4.01, 3.56, 22.41], [6.38, 2.9, 21.37], [5.54, 0.49, 35.8], [0.14, 7.44, 34.79], [7.08, 1.26, 32.66], [6.31, 6.66, 32.66], [5.54, 0.49, 30.52], [0.14, 7.43, 29.6], [5.54, 0.49, 27.61], [0.14, 7.43, 26.69], [7.08, 1.27, 24.52], [6.31, 6.67, 24.52], [5.55, 0.49, 22.38], [0.13, 7.45, 21.29], [2.46, 6.66, 35.8], [4.77, 5.89, 34.79], [4.0, 7.44, 32.66], [3.23, 5.12, 32.66], [2.46, 6.66, 30.52], [4.77, 5.89, 29.6], [2.46, 6.66, 27.61], [4.77, 5.89, 26.69], [4.0, 7.43, 24.52], [3.22, 5.12, 24.52], [2.44, 6.65, 22.41], [4.66, 5.9, 21.31]], "largest_force_eV_per_A": 0.033}, "notes_on_the_results": {"warnings": ["HfSiS has few states at its Fermi level, which its faces, strain or doping can therefore move, and it's calculated without spin–orbit coupling."]}, "run_times": ["structure search with the learned potential PET-MAD and D3 (100 atoms): 139 s on 16 vCPUs (AMD EPYC).", "r²SCAN+rVV10 relaxation of a slab in our DFT code, 3 runs (40 to 100 atoms): 27 to 114 s each on 16 vCPUs (AMD EPYC).", "r²SCAN+rVV10 single point of a slab in our DFT code (100 atoms): 241 s on 60 vCPUs (AMD EPYC).", "r²SCAN+rVV10 single point of a slab in our DFT code, 2 runs (40 to 60 atoms): 44 to 103 s each on 16 vCPUs (AMD EPYC)."]}